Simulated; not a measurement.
{"material": "amorphous Hf₅₂Al₄₈ oxynitride with 50% N", "nominal_atomic_percent": {"Al": 19.93, "Hf": 21.59, "N": 29.24, "O": 29.24}, "how_its_cells_were_made": "The learned potential PET-MAD-S 1.6 cooled 6 melts of about 100 atoms (starting temperature 4000 to 4400 K) at 89 to 97 K/ps, with its pressure corrected to DFT's, to 45% of their starting temperature, and then to 300 K in a few ps. VASP, in r²SCAN+rVV10 without spin, then relaxed each glass's atoms and volume at 0 K. Springs kept the hot anions from pairing. So fast a quench leaves more disorder than a real glass has, and the composition may really crystallise or unmix.", "cell": "Number 4 of 6. One cell's values scatter about the glass's.", "atoms_in_the_cell": {"Al": 20, "Hf": 22, "N": 30, "O": 29}, "structure": {"method": "A learned potential's quench, last relaxed in r²SCAN+rVV10 by our DFT code.", "cubic_cell_side_angstrom": 10.71, "positions_angstrom": {"Al": [[5.18, 7.57, 4.78], [7.96, 9.1, 3.54], [2.69, 3.83, 2.31], [4.04, 8.27, 10.28], [4.18, 9.28, 7.42], [4.74, 1.69, 2.67], [4.03, 3.59, 0.01], [0.01, 2.67, 9.85], [5.86, 10.34, 4.91], [10.34, 7.92, 8.03], [1.28, 10.14, 6.62], [0.49, 1.54, 2.8], [6.16, 2.18, 6.76], [6.85, 3.41, 1.34], [0.75, 8.95, 0.39], [5.94, 7.35, 2.27], [5.69, 5.83, 10.29], [7.84, 8.0, 6.2], [2.03, 9.09, 9.01], [8.49, 2.57, 8.19]], "Hf": [[7.93, 2.1, 4.22], [3.46, 1.11, 5.45], [8.57, 0.43, 1.01], [9.48, 10.41, 8.67], [8.88, 5.35, 10.04], [0.31, 4.87, 7.39], [10.52, 1.99, 6.05], [5.13, 4.21, 4.41], [2.75, 2.29, 8.2], [3.52, 5.92, 7.61], [8.05, 5.83, 3.77], [2.87, 0.77, 0.41], [3.02, 6.72, 2.14], [2.86, 9.73, 3.14], [7.03, 8.44, 9.06], [5.87, 0.7, 9.96], [2.13, 4.05, 5.02], [9.95, 4.1, 1.99], [10.31, 7.86, 2.68], [2.07, 7.73, 5.29], [1.49, 5.74, 10.13], [6.83, 5.28, 7.32]], "N": [[8.08, 4.3, 8.58], [4.9, 7.09, 0.71], [3.93, 7.66, 6.25], [2.77, 7.33, 9.11], [0.21, 9.15, 9.36], [1.87, 0.56, 2.18], [10.65, 4.29, 0.01], [2.81, 4.9, 0.71], [1.63, 7.97, 3.22], [2.65, 10.33, 7.86], [6.73, 8.78, 4.9], [4.17, 2.04, 9.69], [10.38, 6.27, 8.74], [2.58, 9.4, 0.15], [2.08, 4.42, 8.42], [6.43, 3.84, 5.94], [5.97, 6.05, 3.82], [5.15, 9.34, 9.11], [1.9, 2.18, 6.21], [3.03, 5.25, 3.48], [6.25, 2.78, 2.99], [8.17, 4.65, 1.21], [10.49, 0.29, 7.09], [7.74, 10.08, 10.14], [7.82, 7.61, 2.45], [8.68, 8.74, 7.68], [4.36, 8.1, 3.15], [5.17, 5.36, 8.58], [3.64, 2.66, 4.06], [2.22, 10.0, 5.02]], "O": [[3.64, 2.59, 1.48], [1.59, 5.94, 6.13], [4.81, 0.41, 1.07], [10.09, 5.91, 2.95], [10.05, 1.42, 4.17], [1.1, 3.27, 2.94], [8.33, 6.34, 5.7], [1.49, 1.73, 9.87], [4.82, 10.35, 6.25], [8.55, 2.32, 6.37], [7.29, 6.69, 10.01], [8.7, 3.87, 3.74], [4.62, 0.19, 3.71], [9.31, 1.56, 9.68], [0.81, 8.37, 6.75], [6.57, 7.36, 7.29], [7.11, 1.8, 0.54], [10.14, 9.56, 1.4], [7.85, 0.11, 2.93], [4.41, 2.06, 6.99], [3.81, 4.65, 5.99], [10.41, 3.02, 8.07], [5.61, 4.25, 0.4], [6.58, 1.14, 5.36], [0.84, 7.19, 0.81], [9.9, 1.93, 1.6], [0.12, 4.03, 5.55], [9.53, 8.7, 4.28], [6.91, 1.63, 8.3]]}}, "density": {"method": "The volume that VASP's r²SCAN+rVV10 gave after the learned potential's quench.", "known_error": "It was 4% from the measured density (root mean square) in 45 oxide glasses and dense films.", "g_per_cm3": 7.23}, "thermal_conductivity": {"method": "Calculated by the harmonic theory of Allen and Feldman, in r²SCAN+rVV10 without spin, by our plane-wave PAW DFT code. That relaxed the cell's atoms again at its volume, to 0.003 eV/Å, and found its force constants by perturbation theory, at 500 eV and Γ. They were interpolated to 4×4×4 wavevectors, with the long-ranged forces of the Born charges. A mode's diffusivity sums its couplings to the others by the heat flux, and we gave that sum's delta function a Gaussian's standard deviation of 1.3 meV, which is four spacings of the lower half of the modes. The modes have Bose–Einstein statistics, and the structure is frozen at every temperature. Anharmonicity, the long free paths of sound waves, any electrons' heat and a film's interfaces are left out.", "known_error": "It usually reads low, and it failed its check on films. For about 55 bulk oxide glasses at room temperature, it gave a median 0.8 of the measured value, and 0.65 to 1.1 for eight in ten. About a quarter of those were measured as diffusivities, which we multiplied by our own heat capacities. For 19 oxide and nitride films the median was 0.8 too, but that range was 0.5 to 1.6, and it predicted the changes between one laboratory's films no better than assuming none. In–Zn and In–Ga–Zn oxides read 0.45 to 0.75, and no oxide of Hf or Zr could be checked. Other temperatures are nearly unchecked, and the cold values can be much lower still, as Si₃N₄'s was at 100 K.", "at_300_k_w_per_m_k": 0.747, "along_x_y_and_z_at_300_k_w_per_m_k": [0.715, 0.749, 0.777], "by_temperature_w_per_m_k": {"100 K": 0.33, "150 K": 0.472, "200 K": 0.589, "250 K": 0.679, "300 K": 0.747, "400 K": 0.835, "500 K": 0.886, "600 K": 0.917}}, "dielectric_response": {"method": "Perturbation theory in r²SCAN+rVV10 by our DFT code, on a shifted 2×2×2 mesh, with the ions' part from the harmonic modes at Γ. One soft mode can dominate that part in a cell.", "known_error": "These weren't themselves checked against measurements. In 356 oxide cells both constants were a median 2% above those of a method in VASP, whose static constant erred by about 25% against measured oxides. That one was 1.6 to 1.8 times too high for five of nine films with much La or Zr, and only 0.4 to 0.6 of the four highest measured constants, those of Nb₂O₅, SrTa₂O₆, LaLuO₃ and a bismuth borate.", "electronic_dielectric_constant": 4.97, "static_dielectric_constant": 18.7, "mean_born_charges_e": {"Al": 2.85, "Hf": 4.67, "N": -2.95, "O": -2.46}}, "run_times": ["r²SCAN+rVV10 relaxation, perturbation theory with a field and Allen–Feldman sums in our DFT code (101 atoms): 733 s on 16 vCPUs (AMD EPYC)."]}